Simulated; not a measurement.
{"formula": "Na4TlBr5", "space_group": "Immm", "property": "refractive index and optical absorption", "method": {"name": "r²SCAN+rVV10 by independent particles, moved to HSE06's gap, without excitons, local fields, phonons or spin–orbit coupling", "program": "dft", "known_error": "In our tests on 54 crystals with direct gaps over 1.2 eV, it missed the refractive index measured below the gap by 3% on average, while Abbe numbers were about a quarter too high, and absorption near the edge was often only half the measured."}, "notes": ["If p, d or f levels of Tl form a band edge, spin–orbit coupling mixes them, which can brighten a weak or forbidden transition, though not one that parity forbids, and can shrink the spread between polarisations.", "The onsets share the error of HSE06's gap. In our tests on ten halides of Tl or Pb, HSE06 without spin–orbit coupling missed the measured gap by 0.3 eV on average, either way.", "In our tests on five halides of Tl or Pb, HSE06's gap with the coupling was 0.4 to 1.0 eV narrower than the measured one.", "Coordinates of k are in the reciprocal axes of the conventional cell.", "The remaining notes are on the crystal's structure and ground state.", "Without spin–orbit coupling, the gap in r²SCAN+rVV10 of a halide of Tl or Pb is typically about 10% too narrow.", "With spin–orbit coupling a gap in r²SCAN+rVV10 is usually too narrow, so it needn't be nearer the real one than the gap without."], "caution": "Some of these results are doubtful; see the notes after them.", "structure": {"cell": {"a": 4.215, "b": 6.17, "c": 21.614}, "sites": [["Na", "4i", 0, 0, 0.2067], ["Na", "4i", 0, 0, 0.3972], ["Tl", "2a", 0, 0, 0], ["Br", "2d", 0.5, 0, 0.5], ["Br", "4j", 0.5, 0, 0.1144], ["Br", "4j", 0.5, 0, 0.302]], "relaxed_in": "r²SCAN+rVV10", "starting_structure": "a calculated one, made by putting other elements into a structure from the Materials Project or the Crystallography Open Database and relaxing it with the learned potential PET-OMat"}, "values": {"refractive_index_at_long_wavelengths": 1.83, "electronic_permittivity": 3.36, "refractive_index_at_589_nm": 1.89, "refractive_index_at_589_nm_by_polarisation": {"along a": 1.85, "along b": 1.93, "along c": 1.87}, "birefringence_at_long_wavelengths": 0.068, "birefringence_at_589_nm": 0.088, "abbe_number": 21, "onset_of_direct_absorption_at_1_per_μm_eV": 4.03, "onset_above_band_gap_eV": 0.29, "onset_of_direct_absorption_at_10_per_μm_eV": 4.34, "direct_absorption_at_589_nm_per_μm": 0, "efficiency_of_an_ideal_solar_cell_0.5_μm_thick_by_direct_absorption_percent": 0.1}, "ground_state": {"method": "r²SCAN+rVV10", "program": "dft", "energy_above_hull_meV_per_atom": 32, "magnetic_order": "none"}, "notes_on_the_results": {"notes": ["Every transition is moved up by 0.45 eV, which makes the least direct gap 3.82 eV, as in HSE06. The band gap in HSE06 is 3.73 eV, and without phonons nothing is absorbed between the two.", "The transition across r²SCAN+rVV10's least direct gap, at the zone-boundary point k = (0.5, 0.5, 0), is weak: its Kane energy 2|p|²/m is 0.29 eV, as a mean over polarisations (0.84 along a, 0.04 along b and 0.00 along c). The first transition at that point whose mean Kane energy is 1 eV or more lies 0.88 eV higher.", "Some polarisation reaches 1 per μm at 3.82 eV, and at 4.51 eV all of them do, a spread of 0.69 eV. By axis, it is first reached at 3.82 eV along a, 4.03 eV along b and 4.51 eV along c.", "Up to 11 eV, the mean ε₂, smoothed by 0.1 eV, has peaks of 1.7 at 4.7 eV, 3.7 at 6.2 eV, 4.5 at 8.9 eV and 4.7 at 9.8 eV.", "Spin–orbit coupling, which is left out, narrows the least direct gap by 0.30 eV, and may move the onsets by as much."]}, "run_times": {"this_property": ["HSE06 single point with band energies (10 atoms, 25 k-points, bands at 7 k-points): 21 s on 16 vCPUs (Intel Xeon).", "r²SCAN+rVV10 single point with independent-particle optics (10 atoms, 64 k-points, 93 bands, k·p interpolation between the k-points): 36 s on 4 vCPUs (Intel Xeon).", "r²SCAN+rVV10 single point with independent-particle optics (10 atoms, 64 k-points, 1 k-point for the optics, 22 empty bands): 34 s on 4 vCPUs (Intel Xeon).", "Together these used 10 vCPU-minutes."]}}